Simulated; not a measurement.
{"formula": "EuZn2Ge2", "space_group": "P4/nmm", "property": "dilute substitutional solute", "of": {"solute": "B", "on_the_site_of": "Ge"}, "method": {"name": "r²SCAN supercell, relaxed in a fixed cell and corrected for its strain", "program": "dft", "known_error": "In pure non-magnetic metals, plain r²SCAN missed 22 measured heats of solution by 0.13 eV on average and up to 0.5, 32 changes of volume by 0.6 Å³ and up to 3.8, with transition metals' the worst, and 18 bindings with a vacancy by 0.07 eV and up to 0.2, and all three heats at saturation were 0.3 to 0.7 eV too high; no compound was checked; no magnet was checked in this functional."}, "notes": ["One atom of B took the place of one of Ge in an antiferromagnetic supercell of 100 atoms that repeats every 9.6 Å, and the atoms were relaxed in the fixed cell. Each of two unlike sites was calculated.", "An element's sites are numbered in the order in which the structure lists them.", "The remaining notes are on the crystal's structure and ground state.", "r²SCAN puts Eu's filled 4f levels too high, which narrows the gap of a compound of divalent Eu or closes it, and its volume can be 5% too small.", "r²SCAN can choose the wrong magnetic order in a metal."], "caution": "Some of these results are doubtful; see the notes after them.", "structure": {"origin_choice": 2, "cell": {"a": 4.313, "c": 10.484}, "sites": [["Eu", "2c", 0.25, 0.25, 0.2502], ["Zn", "2a", 0.75, 0.25, 0], ["Zn", "2c", 0.25, 0.25, 0.6328], ["Ge", "2b", 0.75, 0.25, 0.5], ["Ge", "2c", 0.25, 0.25, 0.8649]], "relaxed_in": "r²SCAN", "starting_structure": "a calculated one from the Materials Project"}, "values": {"replaces": "Ge", "site": ["Ge", "2c", 0.25, 0.25, 0.8649], "heat_of_solution_from_its_element_eV": 1.32, "chemical_potential_of_the_replaced_atom_for_that_heat_from_its_element_eV": -0.06, "heat_of_solution_at_saturation_eV": 1.66, "change_of_volume_Å3_per_solute_atom": -17.0}, "ground_state": {"method": "r²SCAN", "program": "dft", "energy_above_hull_meV_per_atom": 0, "magnetic_order": "antiferromagnetic", "kind_of_order_is_decided_in_this_method": false}, "notes_on_the_results": {"notes": ["Its heat of solution on Ge2 is 1.32 eV, counted from α-rhombohedral B (space group R-3m). That is for the growth of the host that favours the solute most, with a chemical potential, counted from the element at 0 K, of −0.06 eV for Ge, in equilibrium with solid Eu₃Zn₄Ge₄ (structure by analogy) and solid Eu₃Zn₈Ge₄ (structure by analogy). The heat would be 1.65 eV on Ge1. At saturation the heat on Ge2 is 1.66 eV, with chemical potentials, counted from the elements at 0 K, of −0.33 eV for B and −0.06 eV for Ge, in equilibrium with solid Eu₃Zn₄Ge₄ (structure by analogy), solid Eu₃Zn₈Ge₄ (structure by analogy) and solid EuB₆ from the Materials Project. That heat depends on how stable solid Eu₃Zn₄Ge₄ and solid Eu₃Zn₈Ge₄ really are, for which only a predicted structure was used. The higher the heat at saturation, the less dissolves there. The other elements' sites weren't calculated, and may be cheaper.", "With the B on Ge2, relaxing moves the nearest atoms: 5 Zn by 0.30 Å inwards on average. The B ends 0.02 Å off the site, and as nearest neighbours has 5 Zn at 2.11 to 2.28 Å. By the cell's stress and the host's bulk modulus, each atom of B would shrink the crystal by 17.0 Å³, or 87% of a mean atom's volume. For the fixed cell's strain, 0.02 eV has been taken off its energy there. For a large misfit, larger cells changed the heats by up to 0.2 eV in our three tests, and may change them by more. The B itself has next to no moment. The cell has a net moment of 0.11 μB.", "On Ge1 the B would change the volume by −15.9 Å³, and has 4 Zn at 2.26 Å and 4 Ge at 3.05 to 3.08 Å.", "No site between the atoms was calculated, and B usually prefers one in a metal. Each cell was relaxed again after the B had been pushed 0.3 Å off its place, so that no symmetry could hold it. That gained no more than 0.02 eV. A lower form may still have been missed. Zero-point motion and the entropy of vibrations are left out.", "The remaining notes are on the crystal's structure and ground state.", "The magnetic order is undecided, since the lowest states are too close to rank with confidence."]}, "run_times": {"this_property": ["Choice of a supercell: 1 s on 16 vCPUs (Intel Xeon).", "r²SCAN single point, 3 runs (20 atoms, 450 k-points, spin-polarised): 85 s to 4.4 min each on 16 vCPUs, summing to 8.3 min.", "r²SCAN single point, 2 runs (100 atoms, 90 k-points, spin-polarised): 22 to 27 min each on 32 vCPUs (Intel Xeon).", "r²SCAN relaxation in a fixed cell, 6 runs (100 atoms, 9 k-points, spin-polarised): from 3.5 min (5 steps) to 13 min (6 steps) on 16 vCPUs, summing to 46 min.", "Together these used 40 vCPU-hours.", "Its runs, timed or not, include those on the perfect crystal, but not any shared ones behind its elements' energies and its competing phases."]}}